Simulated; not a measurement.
{"formula": "Sr2CaMg", "space_group": "P4mm", "property": "surface energy and work function", "of": {"face": "(1 0 1)", "terminations": ["half a plane of Ca, with Sr at 0.82 Å beneath it as cut", "half a plane of Ca, with Mg at 1.24 Å beneath it as cut"]}, "method": {"name": "r²SCAN on a slab", "program": "dft", "known_error": "In our r²SCAN tests, work functions were 0.2 eV too low on average and up to 0.7 (37 faces of 16 crystals), and five elements' mean surface energies within 21% of measurement; compounds' are untested."}, "notes": ["The surface stress is rough: in our test on one face of a metal, it went from 0.8 to 1.9 N/m with the mesh and the thickness.", "The cut leaves half of one plane on each side, and a face that ends in a whole plane can have very different values.", "The cut breaks 8.8 Sr–Sr (4.15 to 4.38 Å), 5.5 Sr–Ca (3.98 to 4.12 Å), 4.4 Ca–Mg (3.44 Å), 4.4 Sr–Mg (3.66 Å) and 2.2 Ca–Ca (4.15 Å) bonds per nm², for the two new faces together.", "The slab's two sides differ, so its energy and stress are their means, and any pair of numbers is in the order of the terminations.", "The slab is bare and stoichiometric. A learned potential (PET-OMat) chose its cut and starting positions, from which r²SCAN relaxed it, with its middle held. A reconstruction may have been missed, and no other thickness was tried."], "structure": {"cell": {"a": 4.15, "c": 10.137}, "sites": [["Sr", "1a", 0, 0, 0], ["Sr", "1b", 0.5, 0.5, 0.321], ["Ca", "1a", 0, 0, 0.6069], ["Mg", "1b", 0.5, 0.5, 0.7844]], "relaxed_in": "r²SCAN", "starting_structure": "a calculated one from the Alexandria database", "slab": {"atoms": 32, "thickness_A": 15.4, "surface_cell": {"a": 4.15, "b": 21.91, "gamma": 90.0}}}, "values": {"mean_surface_energy_J_per_m2": 0.52, "work_function_eV": [2.7, 2.92], "mean_tensile_surface_stress_averaged_over_directions_N_per_m": 0.2, "outer_atoms_move_out_from_slab_middle_A": [{"Ca": -0.19}, {"Ca": -0.26}]}, "ground_state": {"method": "r²SCAN", "program": "dft", "energy_above_hull_meV_per_atom": 38, "magnetic_order": "none"}, "notes_on_the_results": {"notes": ["Another cut of this face gives 0.51 J/m², as the mean of its two sides."]}, "run_times": {"this_property": ["The learned potential PET-OMat, first guess at the structure, which DFT may not use (4 atoms): 10 s on 4 vCPUs (AMD EPYC).", "The learned potential PET-OMat, screening and relaxations of candidate slabs, 3 runs (at most 112 atoms): from 42 s (1 face) to 2.2 min (14 faces) on 16 vCPUs (AMD EPYC), summing to 3.7 min.", "r²SCAN relaxation in a fixed cell, 5 runs (cell with vacuum): from 9 s (8 atoms, 81 k-points, 4 steps) to 1.8 min (32 atoms, 18 k-points, 5 steps) on 16 vCPUs, summing to 4.5 min.", "r²SCAN single point, 4 runs: from 46 s (8 atoms, 196 k-points, cell with vacuum) to 58 s (4 atoms, 1,190 k-points) on 4 vCPUs (Intel Xeon), summing to 3.3 min.", "r²SCAN single point, 6 runs: from 16 s (8 atoms, 672 k-points) to 2.3 min (32 atoms, 42 k-points, cell with vacuum) on 16 vCPUs, summing to 5.4 min.", "Together these used 3.9 vCPU-hours.", "These runs were for 5 cuts of its faces together."]}}